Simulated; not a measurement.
{"formula": "PdSe2", "space_group": "Pbca", "property": "a calculation that gave no result", "of": "relaxed structure and ground state", "method": {"name": "HSE06", "program": "VASP 6.6.1", "in_general": "The crystal is relaxed with density functional theory in VASP, a plane-wave PAW code, using HSE06, a hybrid functional with a quarter of exact exchange at short range, with spin. DFT starts from a learned potential's guess (PET-MAD or PET-OMat) where that lies near the starting structure, and from the starting structure too where the guess goes far. A few collinear magnetic orders are tried wherever a moment survives, and the relaxation keeps the starting symmetry unless such an order lowers it. All this is at 0 K, for perfectly ordered crystals, without zero-point energy, spin–orbit coupling, a Hubbard U or long-range dispersion forces. VASP gives the energies, forces and stresses, and our own optimiser moves the atoms and the cell, with the stress corrected for the finite cutoff."}, "notes": ["Its times may leave out other runs that it had begun."], "structure": {"relaxed_in": null, "starting_structure": "a measured one from the Crystallography Open Database", "before_relaxation": {"space_group": "Pbca", "cell": {"a": 5.72, "b": 5.8, "c": 7.67}, "sites": [["Pd", "4a", 0, 0, 0], ["Se", "8c", 0.11, 0.12, 0.41]]}}, "notes_on_the_results": {"notes": ["The structure did not settle into a minimum in HSE06."]}, "run_times": {"this_calculation": ["VASP, r²SCAN single point (12 atoms, 24 k-points, spin-polarised, light settings): 3.1 min on 4 vCPUs (Intel Xeon).", "VASP, r²SCAN single point (12 atoms, 128 k-points): 1.8 min on 16 vCPUs (AMD EPYC).", "The learned potential PET-OMat, finite-difference Hessian to precondition DFT's relaxation, 5 runs (12 atoms): 6 to 11 s each on 4 vCPUs (AMD EPYC), summing to 44 s.", "VASP, r²SCAN relaxation, 2 runs (12 atoms): 4.0 min (72 k-points, 3 steps) and 7.3 min (36 k-points, 10 steps) on 16 vCPUs.", "VASP, HSE06 single point, 2 runs (12 atoms, 4 k-points): 2.8 min and 5.5 min (spin-polarised) on 16 vCPUs (AMD EPYC).", "VASP, HSE06 relaxation, 3 runs (12 atoms, 4 k-points): from 36 min (16 steps) to 52 min (17 steps) on 16 vCPUs, summing to 2.1 h.", "Together these used 39 vCPU-hours."]}}